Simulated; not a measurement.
{"formula": "NiWO4", "space_group": "P2/c", "property": "surface energy and band edges", "of": {"face": "(0 1 0)", "termination": "2 O, with Ni at 0.20 Å beneath it as cut"}, "method": {"name": "r²SCAN+U (U = 2.4 eV on Ni and 3 eV on W) on a slab, with HSE06 for the band edges that are marked so", "program": "dft", "known_error": "Magnets with a gap are untested, and on ten faces of other crystals ionisation energies were on average 0.8 eV too low in r²SCAN and 0.4 eV off in HSE06, and up to 1.7 and 1.1 too low. No slab in those tests had a U."}, "notes": ["The slab was started in the crystal's magnetic order, and no other was tried at the face.", "The band edges are the crystal's own, and leave out the face's states in the gap.", "The moments are sizes, for each element's outermost atoms, however deep those lie. Each is within a sphere whose radius is about 0.4 of its atom's shortest bond, so a change in that bond at the face changes the value by that alone.", "The cut breaks 17.6 Ni–O (2.09 Å) bonds per nm², for the two new faces together.", "With a U, the d or f electrons at a face may have several states, and no other was sought.", "The slab is bare and stoichiometric. A learned potential (PET-OMat) chose its cut and starting positions, from which r²SCAN+U relaxed it, with its middle held. A reconstruction may have been missed.", "The values leave out spin–orbit coupling.", "The remaining notes are on the crystal's structure and ground state.", "In our tests on oxides of divalent Mn or Ni, the gap in r²SCAN with a U was mostly too narrow, by up to 1.8 eV.", "r²SCAN+U can choose the wrong magnetic order, or give one to a crystal that really has none."], "structure": {"cell": {"a": 4.611, "b": 5.674, "c": 4.918, "beta": 89.97}, "sites": [["Ni", "2e", 0, 0.1581, 0.25], ["W", "2f", 0.5, 0.6799, 0.25], ["O", "4g", 0.2421, 0.1227, 0.5967], ["O", "4g", 0.2809, 0.392, 0.068]], "relaxed_in": "r²SCAN+U (U = 2.4 eV on Ni and 3 eV on W)", "starting_structure": "a measured one from the Crystallography Open Database", "slab": {"atoms": 72, "thickness_A": 17.0, "surface_cell": {"a": 4.92, "b": 9.22, "gamma": 90.0}}}, "values": {"surface_energy_J_per_m2": 0.78, "ionisation_energy_eV": 6.94, "electron_affinity_eV": 3.8, "ionisation_energy_hse06_eV": 7.58, "electron_affinity_hse06_eV": 3.6, "gap_at_face_eV": 2.96, "empty_surface_states_below_conduction_bottom_eV": 0.18, "tensile_surface_stress_averaged_over_directions_N_per_m": 1.4, "outer_atoms_move_out_from_slab_middle_A": {"O": 0.01}, "moment_within_spheres_of_topmost_atoms_μB": {"Ni": 1.65}, "their_moment_within_spheres_in_the_crystal_μB": {"Ni": 1.7}}, "ground_state": {"method": "r²SCAN+U", "program": "dft", "energy_above_hull_meV_per_atom": 0, "magnetic_order": "antiferromagnetic"}, "run_times": {"this_property": ["The learned potential PET-OMat, first guess at the structure, which DFT may not use (24 atoms): 15 s on 4 vCPUs (Intel Xeon).", "The learned potential PET-OMat, screening and relaxations of candidate slabs, 4 runs: from 90 s (at most 96 atoms, 1 face) to 9.0 min (at most 200 atoms, 4 faces) on 16 vCPUs, summing to 20 min.", "r²SCAN+U relaxation in a fixed cell, 5 runs (spin-polarised, cell with vacuum): from 2.7 min (72 atoms, 8 k-points, 4 steps) to 43 min (120 atoms, 6 k-points, 6 steps) on 16 vCPUs, summing to 94 min.", "r²SCAN+U relaxation in a fixed cell (120 atoms, 8 k-points, spin-polarised, cell with vacuum, 6 steps): 16 min on 32 vCPUs (AMD EPYC).", "r²SCAN+U single point, 11 runs (spin-polarised): from 14 s (24 atoms, 63 k-points) to 36 min (120 atoms, 9 k-points, cell with vacuum) on 16 vCPUs, summing to 64 min.", "r²SCAN+U single point (120 atoms, 10 k-points, spin-polarised, cell with vacuum): 8.6 min on 32 vCPUs (Intel Xeon).", "r²SCAN+U single point with band energies, 2 runs (spin-polarised, cell with vacuum): 9.4 min (72 atoms, 15 k-points, bands at 22 k-points) and 43 min (120 atoms, 9 k-points, bands at 17 k-points) on 16 vCPUs (Intel Xeon).", "r²SCAN+U single point with band energies, 2 runs (24 atoms, bands at 1 k-point, spin-polarised): 45 s (24 k-points) and 51 s (36 k-points) on 4 vCPUs (Intel Xeon).", "r²SCAN+U single point with band energies (120 atoms, 10 k-points, bands at 22 k-points, spin-polarised, cell with vacuum): 9.4 min on 32 vCPUs (AMD EPYC).", "HSE06 single point with band energies (24 atoms, 24 k-points, bands at 7 k-points, spin-polarised): 8.8 min on 16 vCPUs (Intel Xeon).", "HSE06 single point, 2 runs (spin-polarised, cell with vacuum): 36 min (48 atoms, 6 k-points) and 2.0 h (72 atoms, 3 k-points) on 16 vCPUs.", "HSE06 single point (72 atoms, 4 k-points, spin-polarised, cell with vacuum): 75 min on 32 vCPUs (AMD EPYC).", "Together these used 164 vCPU-hours.", "These runs were for 3 cuts of its faces together."]}}